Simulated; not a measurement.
{"formula": "BiCrWO6", "space_group": "P4_2nm", "property": "magnetocrystalline anisotropy and orbital moments", "method": {"name": "r²SCAN with spin–orbit coupling, in the projected form, by second variation, without the spins' canting", "program": "dft", "known_error": "On insulators with first-row d³ or high-spin d⁵ ions in our tests, it missed the measured anisotropy by up to 0.35 meV per magnetic atom. On eight of those in the DFT code, second variation missed by up to 0.13 meV, which was half of that crystal's measured value, and gave the wrong sign for one with a tiny anisotropy. r²SCAN has no unique form for spins that can tilt. On 60 random magnets with small cells, in the DFT code but with older PAW data and coarser k-meshes, the spin–orbit part in its multicollinear form, which we trust less, differed from the projected form's by a median of 21%, and had the other sign for 6."}, "notes": ["Spin–orbit coupling is added to the collinear state by second variation. In r²SCAN the spin moments within atomic spheres are Cr ±2.39 μB. This calculation leaves out the U, so its moments and gap differ from the ground state's. Without spin–orbit coupling, and on a rough k-mesh, the gap is about 2.2 eV.", "With so heavy an element, second variation can be a third off a self-consistent result.", "The anisotropy is for 0 K, and includes the dipolar energy. We haven't tested the orbital moments against measurements.", "The remaining notes are on the crystal's structure and ground state.", "In our tests on oxides, the gap in r²SCAN with a U missed measured ones by 0.5 eV on average, and was about as often too wide as too narrow.", "With spin–orbit coupling a gap in r²SCAN+U is usually too narrow, so it needn't be nearer the real one than the gap without.", "r²SCAN+U can choose the wrong magnetic order, or give one to a crystal that really has none."], "caution": "Some of these results are doubtful; see the notes after them.", "structure": {"cell": {"a": 4.826, "c": 9.546}, "sites": [["Bi", "2a", 0, 0, 0], ["Cr", "2a", 0, 0, 0.3264], ["W", "2a", 0, 0, 0.6625], ["O", "4c", 0.1691, 0.1691, 0.4958], ["O", "4c", 0.2074, 0.2074, 0.7929], ["O", "4c", 0.2154, 0.2154, 0.1778]], "relaxed_in": "r²SCAN+U (U = 1 eV on Cr and 3 eV on W)", "starting_structure": "a calculated one from the Alexandria database"}, "values": {"anisotropy_constant_MJ_per_m3": 0.063, "anisotropy_energy_meV_per_magnetic_atom": 0.044, "easy_axis": "c", "direction_is_clear_of_the_known_error": false, "orbital_moments_μB": {"spins along c": {"Cr": -0.033, "W": -0.001}, "spins along a": {"Cr": -0.037, "W": -0.004}}}, "ground_state": {"method": "r²SCAN+U", "program": "dft", "energy_above_hull_meV_per_atom": 111, "magnetic_order": "antiferromagnetic"}, "notes_on_the_results": {"notes": ["In the calculated order, spins are opposed in all of the Cr–Cr pairs at 4.83 Å and in half at 5.87 Å. The real crystal's pattern can be another.", "The easy axis comes out as c. Spins at right angles to it, along a, cost 0.044 meV per magnetic atom more, so K = 0.063 MJ/m³. K is less than semilocal functionals usually miss by in an insulator, so which direction is easier isn't settled.", "In meV per magnetic atom, the energy along a less that along c is made of +0.0346 from spin–orbit coupling in second variation and +0.0091 from the dipolar fields between the atoms (without a sample's shape). Half the change in each element's spin–orbit energy is Bi +0.0175, Cr +0.0323, W −0.0070, O −0.0002. That splits what two elements cause together equally between them, and would add up to the first part if second order were exact.", "Orbital moments are means over a site's atoms, projected on orthogonalised (Löwdin) atomic orbitals, in second variation, and positive where parallel to the atom's spin.", "The dipolar part is summed over the spin density of the run without spin–orbit coupling. It leaves out each atom's field on itself, taking an atom to be all the points that lie nearest to it. With touching spheres as the atoms, it would be +0.0052 meV per magnetic atom, in place of +0.0091.", "In its projected form, r²SCAN sees the spin density only along the direction that is being tested, so a tilt of the spins away from that direction has no exchange field. Symmetry lets the spins cant when they lie along some of these directions. The projected form leaves out the energy of that canting, which can exceed the whole anisotropy, and reverse its sign. Second variation in the multicollinear form, which includes canting but can also give an ion a false anisotropy, above all one of spin ½, would make the whole energy along a less that along c +0.106 meV per magnetic atom, in place of +0.044.", "The finest k-mesh has 256 points, with a smearing of 0.05 eV. The directions are compared by their free energies at that smearing. The PAW data and the cutoff, of 594 eV, are the defaults of the DFT code.", "The remaining notes are on the crystal's structure and ground state.", "The ground state's band edges weren't searched for again with spin–orbit coupling, so its gap with that may be too wide."]}, "run_times": {"this_property": ["r²SCAN single point (36 atoms, 32 k-points, spin-polarised): 18 s on 8 vCPUs (Intel Xeon).", "NumPy and SciPy, dipolar sum over the spin density: 15 s on 8 vCPUs (Intel Xeon).", "r²SCAN single point with force-theorem magnetic anisotropy, continued from the converged state, 3 runs (36 atoms, 32 k-points, spin-polarised): from 70 s to 4.2 min (256-point k-mesh for the non-self-consistent bands) on 8 vCPUs (Intel Xeon), summing to 8.3 min.", "Together these used 71 vCPU-minutes."]}}